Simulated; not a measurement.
{"material": "amorphous SiO₂/largely crystalline HfO₂ with an oxide layer of 50% Al and 50% Dy, at 3.6×10¹⁴ cations/cm²", "family": "thinner and thicker dipole layers between amorphous silica and largely crystalline hafnia", "design": {"dopant": "Al", "codopant": "Dy", "share": 50, "cations": 4}, "added_cations_1e14_per_cm2": {"Al": 1.81, "Dy": 1.81}, "method": "Learned potentials made this structure. NEP89 quenched the two films, and PET-MAD relaxed them, and then, with every mass set to 25 u, melted the middle of the stack at 5000 K, held it at 3200 K for 4.5 ps, cooled it to 1400 K in 9 ps and then to 100 K, and relaxed it. r²SCAN in our DFT code at 500 eV (PAW, Γ point, dipole correction) then relaxed it for up to 12 steps, towards 0.12 eV/Å. Atoms tagged 0 stayed where the potentials put them, and those tagged 2 moved as one body. The undoped stacks' and crystalline oxides' values were calculated beforehand in our DFT code, with the same PAW files. A threshold shift is the vacuum step of a blank, which is the same stack with a layer of HfO₂, less this stack's. The learned potential is poor for open 4f shells, so it melted Y in place of Dy, and only the DFT relaxation tells the two apart. There Dy is trivalent, with its 4f electrons held in the core, so their levels are left out of the gap. The blank's layer has as many cations as this one. What HSE06 adds to the blank is taken from a blank with eight. No cell was tested for whether bonds still join the silica to the hafnia.", "check_against_measurements": "At this dose the method failed its check. With La, Al and Y, mean shifts from the blank were 0.165 V off, where predicting no shift gives 0.166, though the three came out in the measured order. From the stack with no layer, which wasn't the check's zero, they were 0.05 V off. The measured values were interpolated or scaled from other doses, and the other elements and quantities are unchecked at this one. Measured with Al alone, in other stacks: +40 mV for each 10¹⁴/cm² (Suarez-Segovia et al., IEEE Electron Device Letters), and +0.12 V for 0.56 nm of its oxide (Zheng et al., IEEE Transactions on Electron Devices, 2022). Measured with Dy alone, in other stacks: about −0.25 V from a 1 nm cap, of which an unknown share reached the interface (Van Elshocht et al., Journal of Vacuum Science and Technology B 27, 209, 2009).", "limits": "There is no silicon channel, gate metal or fixed charge, and the layer was put at the interface by hand. The potentials have no explicit long-range electrostatics. PET-MAD's energies favour large dipoles more than r²SCAN's do, so it probably exaggerates differences between layers. The slab's free faces can set its gap. The melt's height is fixed by an assumed volume for each oxide, which the added thickness mostly repeats.", "note": "This is one small glass. Its step scatters from glass to glass by 0.6 to 1.2 V, depending on the layer, so only the mean of many is a prediction. A state's shares are as our DFT code divides it among the atoms, and another division would give other shares.", "caution": "Some of these results are doubtful; see the notes after them.", "zero_of_the_shifts": "The blank only adds HfO₂ to HfO₂, which should shift nothing, yet its vacuum step lies 0.21 ± 0.05 V from that of the stack with no layer, for an unknown cause. So the zero of these shifts is unsure by about that much, and those from the blank were mostly more negative than the measured ones. This layer's mean shift is negative from the blank and positive from the stack with no layer, so the calculation doesn't show which way it moves a threshold.", "threshold_shift_of_all_cells_V": {"mean": -0.112, "standard_error": 0.088, "cells": 124, "mean_from_the_stack_with_no_layer": 0.103}, "r2SCAN": {"vacuum_step_hafnia_less_silica_eV": -0.773, "slab_gap_eV": 4.568, "highest_filled_state_shares": {"Si": 0.0, "O": 0.95, "Hf": 0.05, "Dy": 0.0, "Al": 0.0}, "lowest_empty_state_shares": {"Si": 0.0, "O": 0.4, "Hf": 0.6, "Dy": 0.0, "Al": 0.0}, "threshold_shift_V": -0.971, "largest_force_left_eV_per_angstrom": 0.088, "dopants": {"Al": {"effective_coordination_number": 3.94, "oxygen_bond_angstrom": 1.772, "share_of_its_oxygens_on_Si": 0.43, "share_of_its_oxygens_on_Hf": 0.43}, "Dy": {"effective_coordination_number": 5.1, "oxygen_bond_angstrom": 2.251, "share_of_its_oxygens_on_Si": 0.45, "share_of_its_oxygens_on_Hf": 0.73}}, "Si_O_Si_bridges": 43, "oxygens_on_one_Si": 9, "O_O_bonds": 0}, "structure_from_the_learned_potentials": {"cell_angstrom": [10.5, 10.5, 28.0], "elements": "Si O O O O O O Si O Si O O Si O Si Si O O O O O O O Si O Si Si Si O Si O O Si O Si O O O Si Si O O O O O O Si Si O O O O O O Si Si O O O O O Si Si O O O O Si O Si O Si O Hf Hf O Hf Hf Hf O O Hf Hf O O Hf Hf O Hf O O O O O O O Hf O Hf Hf O O O Hf O O O O O O Hf O O Hf O O O Hf O O O Hf O O O Hf O Hf O O O O O O O Hf Hf O Hf Hf O O O O Dy O O Al Al Dy O O O O", "tags": "0001010101010001011001101010100111000001011010011110001100101100101111101222212122212212112121222111122122112211111112222221122111212121122121111111111111", "positions_angstrom": [[4.192, 7.309, 6.512], [10.113, 2.678, 7.188], [5.676, 0.878, 5.39], [3.232, 8.399, 12.794], [7.445, 2.252, 6.895], [2.534, 8.176, 10.327], [2.158, 2.069, 6.666], [5.804, 0.072, 11.946], [2.629, 6.923, 6.284], [2.814, 3.426, 14.36], [1.363, 6.406, 8.612], [4.201, 10.361, 11.543], [7.486, 5.762, 8.846], [6.693, 7.176, 8.733], [5.198, 10.013, 6.209], [8.196, 0.33, 9.951], [8.448, 8.192, 6.645], [7.35, 5.252, 10.398], [1.292, 6.051, 11.439], [10.499, 6.681, 6.245], [5.989, 3.708, 5.522], [5.35, 4.069, 12.014], [10.45, 7.974, 10.376], [3.377, 1.341, 7.462], [0.906, 9.857, 12.125], [1.363, 6.176, 6.984], [0.297, 0.891, 11.911], [5.959, 2.256, 6.272], [6.796, 0.329, 10.654], [1.162, 3.162, 7.348], [6.44, 9.789, 7.23], [10.183, 5.573, 13.647], [1.341, 7.065, 10.149], [1.103, 1.793, 10.904], [8.837, 1.728, 7.492], [5.156, 6.067, 6.152], [8.263, 9.516, 9.048], [6.666, 4.734, 7.892], [5.213, 7.354, 9.35], [1.174, 5.62, 13.061], [4.788, 8.552, 5.606], [6.171, 6.354, 12.638], [4.902, 5.956, 10.176], [4.737, 2.256, 7.372], [9.495, 0.051, 10.991], [1.644, 3.34, 8.903], [6.424, 5.077, 6.298], [4.544, 2.67, 12.144], [5.727, 1.609, 12.438], [1.86, 2.768, 15.505], [1.904, 4.191, 13.248], [8.926, 6.031, 8.163], [8.643, 1.626, 9.1], [3.774, 10.405, 6.878], [5.958, 5.431, 11.347], [10.119, 9.002, 11.547], [4.245, 7.67, 8.109], [7.83, 5.786, 5.797], [5.072, 8.417, 10.536], [1.404, 4.589, 6.661], [2.096, 6.537, 14.021], [2.711, 8.006, 14.291], [8.938, 6.659, 6.652], [8.978, 0.225, 6.88], [10.22, 1.382, 13.272], [2.813, 1.052, 8.959], [3.594, 2.693, 10.802], [2.324, 2.26, 9.936], [3.56, 2.361, 13.395], [3.683, 8.82, 11.326], [9.206, 8.616, 12.784], [8.029, 9.513, 7.438], [9.503, 2.381, 16.868], [9.606, 1.698, 22.184], [4.358, 9.531, 21.082], [0.859, 8.092, 22.607], [6.107, 1.696, 22.184], [0.748, 3.476, 17.087], [9.606, 6.947, 22.182], [4.368, 9.855, 18.985], [2.608, 8.415, 20.79], [7.856, 9.534, 21.086], [2.607, 6.944, 22.18], [4.382, 7.129, 18.678], [0.854, 5.652, 22.549], [0.857, 4.281, 21.081], [9.609, 6.101, 18.44], [7.852, 5.654, 22.556], [2.616, 0.593, 18.56], [0.862, 9.828, 18.98], [7.858, 2.846, 22.61], [4.136, 1.877, 18.298], [6.107, 3.167, 20.794], [1.432, 8.843, 14.943], [7.858, 8.095, 22.61], [4.356, 8.092, 22.608], [7.856, 4.284, 21.084], [2.56, 4.504, 17.222], [7.771, 8.626, 17.029], [6.053, 0.785, 18.374], [8.163, 9.428, 15.148], [2.607, 3.164, 20.789], [4.355, 2.843, 22.608], [4.334, 8.53, 17.136], [7.852, 0.405, 22.558], [9.595, 0.445, 20.599], [5.989, 9.883, 16.977], [4.104, 7.972, 15.14], [0.859, 2.843, 22.608], [2.602, 0.44, 20.598], [2.571, 5.997, 18.541], [7.841, 7.152, 18.654], [7.732, 4.348, 15.182], [4.403, 3.56, 17.14], [6.129, 7.365, 16.777], [2.532, 7.346, 17.044], [6.087, 2.279, 16.851], [0.858, 9.531, 21.082], [9.606, 8.419, 20.794], [6.102, 0.444, 20.598], [0.854, 0.402, 22.551], [4.357, 4.282, 21.081], [2.604, 5.69, 20.597], [7.997, 9.846, 18.698], [4.092, 4.19, 15.105], [6.107, 6.944, 22.183], [6.101, 5.693, 20.596], [6.123, 6.076, 18.521], [4.428, 4.572, 18.959], [0.826, 7.136, 18.817], [4.357, 0.401, 22.554], [9.826, 5.037, 16.603], [6.108, 8.417, 20.795], [7.813, 1.845, 18.626], [9.595, 5.694, 20.597], [7.748, 3.41, 17.061], [9.603, 0.842, 18.404], [9.607, 3.168, 20.794], [2.607, 1.695, 22.181], [0.95, 8.598, 17.291], [4.357, 5.65, 22.553], [2.692, 9.896, 17.012], [7.901, 4.594, 18.762], [0.674, 4.58, 18.9], [5.919, 5.801, 14.798], [6.474, 9.467, 12.893], [5.96, 4.828, 16.944], [7.667, 8.46, 13.73], [9.021, 5.549, 14.943], [10.165, 10.158, 14.648], [1.025, 1.884, 18.35], [7.865, 6.921, 14.652], [9.646, 7.655, 16.954], [10.124, 10.24, 16.801]]}, "structure_after_r2SCAN": {"cell_angstrom": [10.5, 10.5, 28.0], "elements": "Si O O O O O O Si O Si O O Si O Si Si O O O O O O O Si O Si Si Si O Si O O Si O Si O O O Si Si O O O O O O Si Si O O O O O O Si Si O O O O O Si Si O O O O Si O Si O Si O Hf Hf O Hf Hf Hf O O Hf Hf O O Hf Hf O Hf O O O O O O O Hf O Hf Hf O O O Hf O O O O O O Hf O O Hf O O O Hf O O O Hf O O O Hf O Hf O O O O O O O Hf Hf O Hf Hf O O O O Dy O O Al Al Dy O O O O", "tags": "0001010101010001011001101010100111000001011010011110001100101100101111101222212122212212112121222111122122112211111112222221122111212121122121111111111111", "positions_angstrom": [[4.192, 7.309, 6.512], [10.113, 2.678, 7.188], [5.676, 0.878, 5.39], [3.119, 8.505, 12.624], [7.445, 2.252, 6.895], [2.516, 8.353, 10.147], [2.158, 2.069, 6.666], [5.749, 0.166, 11.847], [2.629, 6.923, 6.284], [2.859, 3.652, 14.226], [1.363, 6.406, 8.612], [4.164, 10.469, 11.399], [7.486, 5.762, 8.846], [6.693, 7.176, 8.733], [5.198, 10.013, 6.209], [8.155, 0.348, 9.92], [8.448, 8.192, 6.645], [7.363, 5.246, 10.384], [1.371, 6.251, 11.373], [10.499, 6.681, 6.245], [5.989, 3.708, 5.522], [5.373, 4.142, 11.998], [10.468, 8.104, 10.263], [3.377, 1.341, 7.462], [0.873, 9.992, 12.07], [1.363, 6.176, 6.984], [0.252, 1.014, 11.822], [5.959, 2.256, 6.272], [6.726, 0.4, 10.546], [1.162, 3.162, 7.348], [6.44, 9.789, 7.23], [10.186, 5.765, 13.456], [1.359, 7.202, 10.061], [1.139, 1.871, 10.871], [8.837, 1.728, 7.492], [5.156, 6.067, 6.152], [8.263, 9.516, 9.048], [6.666, 4.734, 7.892], [5.213, 7.354, 9.35], [1.204, 5.813, 12.967], [4.788, 8.552, 5.606], [6.162, 6.494, 12.497], [4.892, 5.956, 10.134], [4.737, 2.256, 7.372], [9.47, 0.141, 10.933], [1.644, 3.34, 8.903], [6.424, 5.077, 6.298], [4.557, 2.762, 12.105], [5.716, 1.68, 12.384], [1.94, 3.061, 15.425], [1.948, 4.387, 13.103], [8.926, 6.031, 8.163], [8.643, 1.626, 9.1], [3.774, 10.405, 6.878], [5.968, 5.473, 11.3], [10.129, 9.106, 11.451], [4.245, 7.67, 8.109], [7.83, 5.786, 5.797], [5.053, 8.454, 10.494], [1.404, 4.589, 6.661], [2.063, 6.719, 14.0], [2.677, 8.21, 14.17], [8.938, 6.659, 6.652], [8.978, 0.225, 6.88], [10.148, 1.585, 13.133], [2.813, 1.052, 8.959], [3.646, 2.759, 10.741], [2.366, 2.29, 9.915], [3.55, 2.489, 13.338], [3.648, 8.932, 11.191], [9.188, 8.719, 12.649], [8.029, 9.513, 7.438], [9.522, 2.842, 16.674], [9.626, 2.222, 21.933], [4.378, 10.056, 20.832], [0.88, 8.616, 22.356], [6.127, 2.22, 21.934], [0.767, 3.929, 16.887], [9.626, 7.472, 21.932], [4.376, 10.336, 18.729], [2.628, 8.939, 20.54], [7.876, 10.058, 20.835], [2.628, 7.468, 21.929], [4.408, 7.615, 18.44], [0.874, 6.176, 22.299], [0.877, 4.805, 20.83], [9.621, 6.574, 18.196], [7.872, 6.178, 22.305], [2.621, 1.057, 18.302], [0.886, 10.316, 18.734], [7.878, 3.37, 22.359], [4.137, 2.345, 18.099], [6.128, 3.691, 20.544], [1.423, 9.097, 14.782], [7.878, 8.62, 22.36], [4.377, 8.617, 22.358], [7.876, 4.808, 20.833], [2.575, 4.988, 16.952], [7.774, 9.077, 16.857], [6.058, 1.24, 18.142], [8.141, 9.745, 14.931], [2.627, 3.688, 20.538], [4.375, 3.367, 22.358], [4.357, 8.982, 16.897], [7.872, 0.929, 22.308], [9.615, 0.969, 20.348], [6.013, 10.328, 16.75], [4.117, 8.252, 14.934], [0.88, 3.367, 22.357], [2.623, 0.964, 20.347], [2.593, 6.458, 18.297], [7.854, 7.63, 18.433], [7.711, 4.649, 14.963], [4.394, 3.986, 16.938], [6.153, 7.807, 16.547], [2.556, 7.805, 16.829], [6.076, 2.706, 16.637], [0.878, 10.055, 20.831], [9.626, 8.943, 20.544], [6.122, 0.968, 20.348], [0.874, 0.926, 22.3], [4.377, 4.806, 20.831], [2.624, 6.214, 20.346], [8.002, 10.329, 18.492], [4.133, 4.478, 14.88], [6.128, 7.469, 21.932], [6.121, 6.217, 20.346], [6.138, 6.541, 18.278], [4.419, 5.068, 18.716], [0.842, 7.606, 18.59], [4.378, 0.926, 22.303], [9.822, 5.469, 16.375], [6.128, 8.942, 20.544], [7.814, 2.31, 18.4], [9.615, 6.218, 20.347], [7.74, 3.832, 16.861], [9.622, 1.321, 18.17], [9.627, 3.693, 20.544], [2.627, 2.219, 21.931], [0.973, 9.04, 17.087], [4.377, 6.175, 22.302], [2.712, 10.352, 16.751], [7.918, 5.08, 18.531], [0.706, 5.068, 18.652], [5.891, 6.155, 14.641], [6.4, 9.55, 12.776], [5.964, 5.244, 16.738], [7.676, 8.688, 13.593], [9.004, 5.822, 14.724], [10.153, 10.377, 14.477], [1.036, 2.364, 18.153], [7.87, 7.184, 14.486], [9.664, 8.117, 16.73], [10.117, 10.687, 16.578]]}, "notes_on_the_results": {"known_limit": "Where our DFT code holds a lanthanide's 4f shell in the core, it uses pslibrary's PAW files with an added f projector. That projector was set by agreement with VASP, so a repeat in VASP isn't wholly independent. "}, "run_times": ["melt and quench of 2 cells with the learned potential PET-MAD, 64 runs (154 atoms): 1,965 to 4,939 s each on 4 vCPUs (AMD EPYC, Intel Xeon).", "r²SCAN relaxation in our DFT code, 126 runs (154 atoms): 100 to 594 s each on 16 vCPUs (AMD EPYC, Intel Xeon).", "HSE06 single point in our DFT code, 4 runs (154 atoms): 413 to 609 s each on 16 vCPUs (AMD EPYC)."]}